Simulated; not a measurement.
{"formula": "Bi2Se3", "space_group": "R-3m", "property": "relaxed structure and ground state", "method": {"name": "rev-vdW-DF2", "program": "VASP 6.6.1", "in_general": "The crystal is relaxed with density functional theory in VASP, a plane-wave PAW code, using rev-vdW-DF2, a nonlocal van der Waals functional, with spin. DFT starts from a learned potential's guess (PET-MAD or PET-OMat) where that lies near the starting structure, and from the starting structure too where the guess goes far. A few collinear magnetic orders are tried wherever a moment survives, and the relaxation keeps the starting symmetry unless such an order lowers it. All this is at 0 K, for perfectly ordered crystals, without zero-point energy, spin–orbit coupling or a Hubbard U. VASP gives the energies, forces and stresses, and our own optimiser moves the atoms and the cell, with the stress corrected for the finite cutoff.", "caveats": ["Spin–orbit coupling, which is left out, may narrow or close this gap. In our tests on 266 insulators with bismuth, pooled over methods from PBE and r²SCAN to hybrids and G₀W₀, it took 0.45 eV off the gap in the median, and up to 1.7."]}, "structure": {"cell": {"a": 4.173, "c": 28.896}, "sites": [["Bi", "6c", 0, 0, 0.4004], ["Se", "3a", 0, 0, 0], ["Se", "6c", 0, 0, 0.2117]], "relaxed_in": "rev-vdW-DF2", "starting_structure": "a measured one from the Crystallography Open Database", "before_relaxation": {"space_group": "R-3m", "cell": {"a": 4.143, "c": 28.636}, "sites": [["Bi", "6c", 0, 0, 0.4008], ["Se", "3a", 0, 0, 0], ["Se", "6c", 0, 0, 0.2117]]}}, "values": {"volume_Å3_per_atom": 29.05, "density_g_per_cm3": 7.49, "formation_energy_eV_per_atom": -0.384, "band_gap_eV": 0.18, "least_direct_gap_eV": 0.18, "magnetic_order": "none"}, "measured": ["Measured at an unlisted temperature: a = 4.143 Å and c = 28.636 Å (Nakajima, Journal of Physics and Chemistry of Solids, 1963; COD 9011965). The relaxed volume is 2.4% larger. In the measured cell, the relaxed fractional coordinates put every atom within 0.02 Å of its measured place."], "notes_on_the_results": {"notes": ["Relaxed Bi₂Se₃: space group R-3m, 5 atoms in the primitive cell, 29.05 Å³ per atom, 7.49 g/cm³", "Neighbours: Bi has 6 Se (3 at 2.88 and 3 at 3.09 Å) [BiSe₆ octahedron, angles 85 to 93°]. Se1 has 6 Bi at 3.09 Å. Se2 has 3 Bi at 2.88 Å.", "The strongest bonds, judged by their lengths, form layers, and the shortest contact between those is Se–Se at 3.55 Å.", "Formation energy: −0.384 eV per atom, from rhombohedral Bi (space group R-3m) and trigonal Se (space group P3_121).", "Magnetism: no moments survive from a start with parallel spins.", "Band gap (rev-vdW-DF2): 0.18 eV, direct, at Γ. Spin–orbit coupling, which is left out, may narrow or close this gap. In our tests on 266 insulators with bismuth, pooled over methods from PBE and r²SCAN to hybrids and G₀W₀, it took 0.45 eV off the gap in the median, and up to 1.7."]}, "run_times": {"this_calculation": ["VASP, rev-vdW-DF2 single point (5 atoms, 49 k-points, spin-polarised, light settings): 17 s on 16 vCPUs (AMD EPYC).", "The learned potential PET-OMat, finite-difference Hessian to precondition DFT's relaxation, 2 runs (5 atoms): 11 to 13 s each on 4 vCPUs (Intel Xeon).", "VASP, rev-vdW-DF2 relaxation, 2 runs (5 atoms): 69 s (144 k-points, 3 steps) and 1.7 min (100 k-points, 5 steps) on 16 vCPUs (AMD EPYC).", "VASP, rev-vdW-DF2 single point with band energies (5 atoms, 144 k-points, bands at 121 k-points): 1.7 min on 16 vCPUs (Intel Xeon).", "Together these used 79 vCPU-minutes."]}}